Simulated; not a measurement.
{"formula": "RbK2AlSb2", "space_group": "Ibam", "property": "relaxed structure and formation energy", "method": {"name": "r²SCAN+rVV10", "program": "dft"}, "notes": ["A learned potential took the relaxation's first steps, and DFT finished it. No distortion of lower symmetry was looked for, except any that an order of spins or orbitals brings, so the crystal may be unstable against one.", "The values with spin–orbit coupling rest on a further run, with no atom moved. All the others leave it out.", "The hull is built from a list of measured and predicted phases of these elements, in the same method. Most of those were relaxed by a learned potential and then loosely by DFT, which in a few left the potential's cell as it was.", "The formation energy is relative to bcc Rb, bcc K, fcc Al and rhombohedral Sb.", "Our list of phases has no other structure of this formula, so none was compared.", "Without spin–orbit coupling, a narrow gap in r²SCAN+rVV10 of a compound of Sb, Te, Hg or Tl can be too wide as well as too narrow."], "values": {"formation_energy_eV_per_atom": -0.548, "energy_above_hull_meV_per_atom": 19, "cohesive_energy_eV_per_atom": 2.55, "band_gap_eV": 1.03, "gap_is_direct": true, "least_direct_gap_eV": 1.03, "density_g_per_cm3": 3.12, "volume_Å3_per_atom": 38.47, "magnetic_order": "none", "formation_energy_with_spin_orbit_eV_per_atom": -0.549, "band_gap_with_spin_orbit_eV": 1.02, "least_direct_gap_with_spin_orbit_eV": 1.03, "dimensions_of_bonding": 3, "is_polar": false, "nearest_neighbours_Å": {"Al–Sb": 2.75, "K–Sb": 3.43, "Rb–Rb": 3.58}, "neighbours": {"Rb": "2 Rb at 3.58 Å, 4 Sb at 3.65 Å and 4 K at 4.23 Å", "K": "5 Sb at 3.43 to 3.94 Å, 2 Al at 3.54 Å, 2 Rb at 4.23 Å and 2 K at 4.31 Å", "Al": "4 Sb at 2.75 Å and 4 K at 3.54 Å", "Sb": "2 Al at 2.75 Å (81° apart), 4 K (1 at 3.43, 1 at 3.52 and 2 at 3.78 Å) and 2 Rb at 3.65 Å [1 more K at 3.94 Å]"}, "shortest_distances_of_other_pairs_Å": {"Al–Al": 3.58}, "lowest_mixture_of_other_formulas": [{"formula": "K3AlSb2", "space_group": "Ibam", "share_of_atoms": 0.5, "formation_energy_eV_per_atom": -0.564, "structure_is_from": "OQMD"}, {"formula": "Rb2KAlSb2", "space_group": "Ibam", "share_of_atoms": 0.5, "formation_energy_eV_per_atom": -0.571, "structure_is_from": "Alexandria"}], "energy_above_that_mixture_meV_per_atom": 19}, "structure": {"cell": {"a": 8.91, "b": 14.477, "c": 7.158}, "sites": [["Rb", "4a", 0, 0, 0.25], ["K", "8j", 0.1825, 0.3215, 0], ["Al", "4b", 0.5, 0, 0.25], ["Sb", "8j", 0.1775, 0.5938, 0]], "relaxed_in": "r²SCAN+rVV10", "before_relaxation": {"source": "a calculated one from the Open Quantum Materials Database", "space_group": "Ibam", "cell": {"a": 9.03, "b": 14.595, "c": 7.315}, "sites": [["Rb", "4a", 0, 0, 0.25], ["K", "8j", 0.1779, 0.3205, 0], ["Al", "4b", 0.5, 0, 0.25], ["Sb", "8j", 0.1783, 0.5918, 0]]}}, "notes_on_the_results": {"notes": ["No moments survive from a start with parallel spins.", "The band gap is direct, at Γ. The valence bands are as high at a point near k = (0, 0.5, 0), to within 0.01 eV. Here k is in the reciprocal axes of the conventional cell."], "on_the_method": {"known_error": "On compounds with a large volume per atom in our tests, it missed measured formation enthalpies by 0.06 eV per atom and volumes by 1.7% on average. Its competing phases and elements may have used any of our builds. Put on one zero, their energies agreed within 0.13 meV per atom in nine of ten, but about one magnetic run in fifty ended in another state."}}, "run_times": {"relaxation_and_ground_state": ["The learned potential PET-MAD, first guess at the structure, which DFT may not use (12 atoms): 12 s on 4 vCPUs (AMD EPYC).", "r²SCAN+rVV10 single point, 2 runs (12 atoms): 7 s (16 k-points) and 24 s (24 k-points, spin-polarised) on 4 vCPUs (Intel Xeon).", "r²SCAN+rVV10 relaxation, 2 runs (12 atoms): 6 s (96 k-points, 2 steps) and 10 s (48 k-points, 6 steps) on 16 vCPUs (Intel Xeon).", "r²SCAN+rVV10 single point with band energies (12 atoms, 24 k-points, bands at 59 k-points): 5 s on 16 vCPUs (AMD EPYC).", "r²SCAN+rVV10 single point with band energies (12 atoms, 24 k-points, bands at 15 k-points): 16 s on 4 vCPUs (Intel Xeon).", "r²SCAN+rVV10+SOC single point with band energies (12 atoms, 16 k-points, bands at 10 k-points): 13 s on 16 vCPUs (Intel Xeon).", "Together these used 13 vCPU-minutes."]}}